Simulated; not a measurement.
{"formula": "Ca2Ti6O11N2", "space_group": "Cm", "property": "band gap", "method": {"name": "HSE06, without phonons or spin–orbit coupling, but for the values that name the coupling", "program": "dft", "known_error": "In our tests on 25 oxides of early transition metals to which it gave 2 to 4 eV, HSE06 missed the measured gap, mostly an edge of absorption, by 0.4 eV on average, and was usually too wide."}, "notes": ["HSE06's band edges were sought on its k-mesh, at points where the ground state's bands lie at or near their edges, and where its own levels pointed to a narrower gap. So a place that symmetry doesn't fix is usually taken from those bands, and is only rough.", "Coordinates of k are in the reciprocal axes of the conventional cell."], "caution": "The crystal's structure or ground state is in some doubt; see the notes after the results.", "structure": {"cell": {"a": 14.83, "b": 3.759, "c": 9.346, "beta": 100.67}, "sites": [["Ca", "2a", 0, 0, 0], ["Ca", "2a", 0.0775, 0, 0.5565], ["Ti", "2a", 0.3097, 0, 1.0652], ["Ti", "2a", 0.364, 0, 0.396], ["Ti", "2a", 0.4071, 0, 0.7229], ["Ti", "2a", 0.6562, 0, 0.8992], ["Ti", "2a", 0.6907, 0, 0.2516], ["Ti", "2a", 0.7559, 0, 0.5687], ["O", "2a", 0.175, 0, 0.9337], ["O", "2a", 0.2331, 0, 0.2425], ["O", "2a", 0.3808, 0, 0.9273], ["O", "2a", 0.4073, 0, 0.2195], ["O", "2a", 0.469, 0, 0.5373], ["O", "2a", 0.5343, 0, 0.8268], ["O", "2a", 0.5942, 0, 0.1004], ["O", "2a", 0.6852, 0, 0.7164], ["O", "2a", 0.7761, 0, 1.0601], ["O", "2a", 0.8305, 0, 0.3934], ["O", "2a", 0.9002, 0, 0.73], ["N", "2a", 0.2953, 0, 0.5755], ["N", "2a", 0.6491, 0, 0.4253]], "relaxed_in": "r²SCAN", "starting_structure": "a calculated one from the Materials Project"}, "values": {"band_gap_eV": 3.6, "gap_type": "indirect", "valence_top_at": "near k = (0, 0.33, 0)", "conduction_bottom_at": "zone-boundary point k = (1, 0, −0.5)", "least_direct_gap_eV": 3.9, "least_direct_gap_at": "zone-boundary point k = (1, 0, −0.5)", "band_gap_with_spin_orbit_eV": 3.59}, "ground_state": {"method": "r²SCAN", "program": "dft", "energy_above_hull_meV_per_atom": 78, "band_gap_eV": 2.62, "magnetic_order": "none"}, "notes_on_the_results": {"notes": ["The gap with spin–orbit coupling is HSE06's, less the 0.01 eV that the coupling takes from the gap in r²SCAN on this structure.", "The remaining notes are on the crystal's structure and ground state.", "The crystal's relaxation moved far from the starting structure.", "Another structure of this formula, one from the Materials Project in space group Cm too but with its atoms arranged differently, lies 9 meV per atom below the crystal."]}, "run_times": {"this_property": ["HSE06 single point with band energies (21 atoms, 36 k-points, bands at 4 k-points): 54 s on 16 vCPUs (Intel Xeon).", "r²SCAN+SOC single point with band energies (21 atoms, 36 k-points, with a search for the band edges over many further k-points): 86 s on 16 vCPUs (Intel Xeon).", "Together these used 37 vCPU-minutes.", "Of these, the runs added for a study of the band edges with spin–orbit coupling (methods run: r²SCAN+SOC) used 23 vCPU-minutes.", "A calculation may also rest on runs that weren't added for it."]}}